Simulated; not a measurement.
{"material": "Be(0001) on B-ended MgB₂(0001) (aluminium diboride structure)", "family": "metal films on borides", "design": {"metal": "Be(0001)", "substrate": "MgB2(0001):B"}, "interface": "Be(0001) on B-ended MgB₂(0001) (aluminium diboride structure)", "metal_structure": "hcp", "model": "A clean film on a clean face, at 0 K. It is strained to a common cell with at least six of its atoms to a layer, and never to a smaller one or a multiple of that, even where the two lattices match, so it usually meets the face at many different sites. The work of adhesion is the work to part them, or twice the metal's surface energy if that is less. The contact angle follows from it by the Young–Dupré equation.", "method": "r²SCAN+rVV10 with PAW at 450 eV, in the DFT code. The learned potential PET-MAD searched for the face's reconstruction and the film's placing, and DFT relaxed the lowest that it found, with the ceramic's lower half held and the film's outer layers rigid. There is no dipole correction. Each material's crystal and surface energy, and an insulator's band edges, were calculated once beforehand, and aren't among this design's timed runs.", "check_against_measurements": {"summary": "The work of adhesion was compared with published wetting, mostly read at second hand (Samsonov 1973, Passerone 2006 and 2007, and others). Nearly all is of liquid drops, whose works were divided by 0.78, the median ratio of the liquids' measured tensions to the calculated surface energies. On 18 pairs, changes were 1.21 J/m² off, against 1.36 for predicting none. All 18 were calculated to wet fully, though 13 were measured at over 90°, perhaps on oxidised faces. Each value is then twice the metal's surface energy, whatever the substrate. With one disputed pair, Cu on TiB₂, the method is no better than predicting no change. The height is unchecked. Those pairs are all on TiB₂, ZrB₂ and HfB₂, so the other borides are unchecked, as are films of Sb, Bi and compounds.", "properties": {"work of adhesion": {"bar": "missed, with an error in a change of 1.21 J/m² where at most 0.45 was allowed, and 55% of signs right where 80% were needed", "least_change_taken_as_resolved": "1.3 J/m²"}}}, "warnings": ["This face's ending names its highest atoms, or an ionic crystal's highest cation, which needn't make up its whole outer plane."], "work_of_adhesion_J_per_m2": 3.99, "work_to_part_J_per_m2": 4.31, "work_to_part_before_sides_relax_J_per_m2": 4.58, "work_to_part_by_PET_MAD_J_per_m2": 3.84, "given_back_as_sides_relax_J_per_m2": {"film": 0.13, "ceramic": 0.14}, "contact_angle_degrees": 0, "metal_surface_energy_J_per_m2": 1.99, "ceramic_surface_energy_mean_of_both_faces_J_per_m2": 2.31, "first_layer_above_highest_ceramic_atom_angstrom": 1.54, "first_layer_to_nearest_ceramic_atom": {"Be–Mg": {"least_angstrom": 3.07, "mean_angstrom": 3.65, "film_atoms": 13, "film_atoms_near_the_least": 1, "near_means_within_angstrom": 0.35}, "Be–B": {"least_angstrom": 1.9, "mean_angstrom": 1.95, "film_atoms": 13, "film_atoms_near_the_least": 13, "near_means_within_angstrom": 0.35}}, "in_the_top_angstrom_of_a_cell_of_the_bare_face": "2 B", "area_angstrom2": 57.0, "film_principal_strains": [-0.004, -0.004], "angle_as_laid_between_film_shortest_in_plane_bond_and_face_shortest_repeat_degrees": 5.2, "k_mesh": [4, 4, 1], "crystals": ["MgB₂ is indexed in P6/mmm, with a = 3.067 Å, c = 3.504 Å, as DFT relaxed it. It started from the Crystallography Open Database's entry 1000026, which PET-MAD relaxed first."], "structure_relaxed_by_PET_MAD": {"cell_angstrom": [[1.534, -7.97, 0.0], [7.669, -2.657, 0.0], [0.0, 0.0, 26.682]], "elements": ["Mg", "Mg", "Mg", "Mg", "Mg", "Mg", "Mg", "B", "B", "B", "B", "B", "B", "B", "B", "B", "B", "B", "B", "B", "B", "Mg", "Mg", "Mg", "Mg", "Mg", "Mg", "Mg", "B", "B", "B", "B", "B", "B", "B", "B", "B", "B", "B", "B", "B", "B", "Mg", "Mg", "Mg", "Mg", "Mg", "Mg", "Mg", "B", "B", "B", "B", "B", "B", "B", "B", "B", "B", "B", "B", "B", "B", "Be", "Be", "Be", "Be", "Be", "Be", "Be", "Be", "Be", "Be", "Be", "Be", "Be", "Be", "Be", "Be", "Be", "Be", "Be", "Be", "Be", "Be", "Be", "Be", "Be", "Be", "Be", "Be", "Be", "Be", "Be", "Be", "Be", "Be", "Be", "Be", "Be", "Be", "Be", "Be", "Be", "Be", "Be", "Be", "Be", "Be", "Be", "Be", "Be", "Be", "Be", "Be"], "positions_angstrom": [[7.669, -7.968, 5.5], [4.602, -7.968, 5.5], [6.136, -5.312, 5.5], [3.068, -5.312, 5.5], [4.602, -2.655, 5.5], [1.534, -2.655, 5.5], [1.534, -7.968, 5.5], [4.599, -6.196, 7.184], [1.532, -6.196, 7.184], [3.066, -3.54, 7.184], [7.667, -6.196, 7.184], [1.532, -0.883, 7.184], [6.133, -3.54, 7.184], [6.133, -8.853, 7.184], [6.138, -7.085, 7.185], [3.07, -7.085, 7.185], [4.604, -4.428, 7.185], [1.536, -4.428, 7.185], [3.07, -1.772, 7.185], [7.671, -4.428, 7.185], [7.671, -9.741, 7.185], [7.669, -7.97, 8.928], [4.601, -7.97, 8.928], [6.135, -5.313, 8.928], [3.068, -5.313, 8.928], [4.601, -2.656, 8.928], [1.534, -2.656, 8.928], [0.0, 0.0, 8.928], [4.604, -6.2, 10.633], [1.533, -6.203, 10.636], [3.067, -3.541, 10.635], [7.67, -6.2, 10.645], [1.534, -0.888, 10.647], [6.135, -3.544, 10.646], [6.135, -8.858, 10.644], [6.136, -7.086, 10.645], [3.07, -7.088, 10.635], [4.604, -4.429, 10.637], [1.533, -4.43, 10.638], [3.07, -1.775, 10.642], [7.669, -4.431, 10.646], [7.67, -9.742, 10.643], [7.667, -7.971, 12.345], [4.6, -7.98, 12.337], [6.144, -5.318, 12.343], [3.067, -5.317, 12.308], [4.608, -2.652, 12.343], [1.532, -2.658, 12.342], [1.527, -7.973, 12.342], [4.573, -6.221, 14.083], [1.53, -6.153, 14.095], [3.11, -3.558, 14.056], [7.668, -6.26, 14.13], [1.547, -0.868, 13.999], [6.094, -3.558, 14.068], [6.145, -8.85, 14.266], [6.114, -7.069, 13.992], [3.032, -7.078, 14.099], [4.606, -4.467, 14.043], [1.576, -4.401, 14.056], [3.034, -1.797, 14.096], [7.681, -4.419, 14.31], [7.706, -9.771, 14.057], [1.228, -1.148, 15.878], [2.205, -3.159, 15.736], [4.466, -3.369, 15.695], [6.714, -3.569, 15.893], [3.102, -5.246, 15.276], [5.383, -5.427, 15.717], [7.624, -5.578, 15.939], [4.079, -7.288, 15.775], [6.336, -7.484, 15.849], [8.534, -7.628, 15.778], [5.061, -9.299, 15.904], [7.247, -9.468, 15.897], [1.814, -7.051, 15.806], [7.738, -4.317, 17.654], [1.044, -3.704, 17.6], [3.272, -3.942, 17.565], [5.482, -4.144, 17.588], [1.973, -5.73, 17.579], [4.168, -5.951, 17.573], [6.418, -6.151, 17.593], [2.892, -7.78, 17.597], [5.123, -7.995, 17.583], [7.4, -8.186, 17.582], [2.308, -1.892, 17.602], [4.558, -2.112, 17.588], [8.34, -10.247, 17.605], [1.249, -1.124, 19.397], [2.192, -3.168, 19.397], [4.434, -3.372, 19.397], [6.676, -3.576, 19.397], [3.136, -5.211, 19.397], [5.378, -5.416, 19.397], [7.62, -5.62, 19.397], [4.08, -7.255, 19.397], [6.322, -7.459, 19.397], [8.564, -7.663, 19.397], [5.024, -9.298, 19.397], [7.266, -9.502, 19.397], [1.839, -7.05, 19.397], [7.738, -4.326, 21.182], [1.013, -3.713, 21.182], [3.254, -3.917, 21.182], [5.496, -4.121, 21.182], [1.957, -5.756, 21.182], [4.198, -5.96, 21.182], [6.44, -6.165, 21.182], [2.9, -7.8, 21.182], [5.142, -8.004, 21.182], [7.384, -8.208, 21.182], [2.31, -1.873, 21.182], [4.552, -2.078, 21.182], [8.328, -10.252, 21.182]]}, "structure_relaxed_by_DFT": {"cell_angstrom": [[1.534, -7.97, 0.0], [7.669, -2.657, 0.0], [0.0, 0.0, 26.682]], "elements": ["Mg", "Mg", "Mg", "Mg", "Mg", "Mg", "Mg", "B", "B", "B", "B", "B", "B", "B", "B", "B", "B", "B", "B", "B", "B", "Mg", "Mg", "Mg", "Mg", "Mg", "Mg", "Mg", "B", "B", "B", "B", "B", "B", "B", "B", "B", "B", "B", "B", "B", "B", "Mg", "Mg", "Mg", "Mg", "Mg", "Mg", "Mg", "B", "B", "B", "B", "B", "B", "B", "B", "B", "B", "B", "B", "B", "B", "Be", "Be", "Be", "Be", "Be", "Be", "Be", "Be", "Be", "Be", "Be", "Be", "Be", "Be", "Be", "Be", "Be", "Be", "Be", "Be", "Be", "Be", "Be", "Be", "Be", "Be", "Be", "Be", "Be", "Be", "Be", "Be", "Be", "Be", "Be", "Be", "Be", "Be", "Be", "Be", "Be", "Be", "Be", "Be", "Be", "Be", "Be", "Be", "Be", "Be", "Be", "Be"], "positions_angstrom": [[7.669, -7.968, 5.5], [4.602, -7.968, 5.5], [6.136, -5.312, 5.5], [3.068, -5.312, 5.5], [4.602, -2.655, 5.5], [1.534, -2.655, 5.5], [1.534, -7.968, 5.5], [4.599, -6.196, 7.184], [1.532, -6.196, 7.184], [3.066, -3.54, 7.184], [7.667, -6.196, 7.184], [1.532, -0.883, 7.184], [6.133, -3.54, 7.184], [6.133, -8.853, 7.184], [6.138, -7.085, 7.185], [3.07, -7.085, 7.185], [4.604, -4.428, 7.185], [1.536, -4.428, 7.185], [3.07, -1.772, 7.185], [7.671, -4.428, 7.185], [7.671, -9.741, 7.185], [7.669, -7.97, 8.928], [4.601, -7.97, 8.928], [6.135, -5.313, 8.928], [3.068, -5.313, 8.928], [4.601, -2.656, 8.928], [1.534, -2.656, 8.928], [0.0, 0.0, 8.928], [4.591, -6.203, 10.67], [1.525, -6.2, 10.67], [3.061, -3.546, 10.668], [7.66, -6.201, 10.664], [1.524, -0.89, 10.664], [6.127, -3.546, 10.663], [6.126, -8.858, 10.666], [6.137, -7.087, 10.661], [3.069, -7.084, 10.67], [4.602, -4.429, 10.667], [1.536, -4.428, 10.669], [3.072, -1.772, 10.665], [7.671, -4.429, 10.671], [7.67, -9.741, 10.664], [7.664, -7.97, 12.377], [4.593, -7.978, 12.375], [6.127, -5.324, 12.367], [3.06, -5.32, 12.357], [4.598, -2.662, 12.37], [1.535, -2.665, 12.37], [1.524, -7.967, 12.372], [4.572, -6.218, 14.178], [1.513, -6.17, 14.183], [3.099, -3.561, 14.144], [7.656, -6.237, 14.125], [1.531, -0.89, 14.021], [6.1, -3.554, 14.088], [6.133, -8.854, 14.255], [6.112, -7.069, 14.044], [3.029, -7.102, 14.196], [4.603, -4.461, 14.131], [1.553, -4.402, 14.133], [3.027, -1.797, 14.138], [7.668, -4.423, 14.299], [7.675, -9.768, 14.07], [1.25, -1.118, 15.882], [2.219, -3.158, 15.818], [4.452, -3.369, 15.78], [6.697, -3.556, 15.906], [3.108, -5.237, 15.426], [5.37, -5.43, 15.811], [7.623, -5.599, 15.94], [4.095, -7.249, 15.865], [6.345, -7.488, 15.878], [8.549, -7.649, 15.852], [5.064, -9.274, 15.924], [7.259, -9.467, 15.905], [1.833, -7.027, 15.898], [7.745, -4.319, 17.692], [1.054, -3.701, 17.657], [3.271, -3.938, 17.626], [5.484, -4.147, 17.645], [1.99, -5.722, 17.636], [4.168, -5.938, 17.633], [6.42, -6.156, 17.65], [2.899, -7.773, 17.665], [5.126, -7.987, 17.636], [7.408, -8.186, 17.625], [2.322, -1.884, 17.66], [4.562, -2.116, 17.63], [8.341, -10.244, 17.66], [1.254, -1.118, 19.451], [2.197, -3.162, 19.451], [4.439, -3.366, 19.451], [6.681, -3.57, 19.451], [3.141, -5.205, 19.451], [5.383, -5.41, 19.451], [7.624, -5.614, 19.451], [4.085, -7.249, 19.451], [6.327, -7.453, 19.451], [8.568, -7.658, 19.451], [5.029, -9.292, 19.451], [7.271, -9.497, 19.451], [1.844, -7.044, 19.451], [7.742, -4.32, 21.236], [1.018, -3.707, 21.236], [3.259, -3.911, 21.236], [5.501, -4.116, 21.236], [1.962, -5.75, 21.236], [4.203, -5.955, 21.236], [6.445, -6.159, 21.236], [2.905, -7.794, 21.236], [5.147, -7.998, 21.236], [7.389, -8.202, 21.236], [2.315, -1.868, 21.236], [4.557, -2.072, 21.236], [8.332, -10.246, 21.236]]}, "work_of_adhesion_is_capped": "The calculated work to part is larger than the metal's own work of cohesion, so the work of adhesion is the latter. The work to part is the interface's, and a margin of under about 0.1 J/m² doesn't settle which would break first.", "run_times": ["search of a film's placings with PET-MAD (115 atoms): 156 s on 16 vCPUs (AMD EPYC).", "r²SCAN+rVV10 relaxation of a slab, 5 runs (52 to 115 atoms): 32 to 101 s each on 16 vCPUs (AMD EPYC)."]}